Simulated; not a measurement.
{"material": "amorphous Co₈₄Nb₁₆", "nominal_atomic_percent": {"Co": 84.0, "Nb": 16.0}, "how_its_cells_were_made": "The learned potential PET-OMat-S 1.0 cooled 4 melts of about 100 atoms (starting temperature 1800 to 2000 K) at 15 to 140 K/ps, with its pressure corrected to DFT's, to 45% of their starting temperature, and then to 300 K in a few ps. VASP, in r²SCAN at one k-point, with collinear spin from a ferromagnetic start, then relaxed each glass's atoms and volume at 0 K. So fast a quench leaves more disorder than a real glass has, and the composition may really crystallise or unmix.", "cell": "Number 4 of 4. One cell's values scatter about the glass's.", "atoms_in_the_cell": {"Co": 84, "Nb": 16}, "structure": {"method": "A learned potential's quench, relaxed in r²SCAN by VASP.", "cubic_cell_side_angstrom": 10.626, "positions_angstrom": {"Co": [[9.06, 9.29, 9.2], [9.39, 8.58, 2.94], [1.9, 9.33, 0.29], [4.52, 0.31, 8.27], [7.83, 8.52, 5.5], [7.39, 9.87, 3.03], [4.85, 0.63, 5.96], [8.96, 1.55, 5.85], [5.76, 6.05, 3.67], [9.39, 0.49, 3.56], [9.3, 6.41, 1.87], [9.8, 5.42, 4.08], [9.52, 2.77, 10.48], [6.05, 6.89, 9.78], [2.51, 5.33, 0.76], [0.21, 5.23, 6.44], [6.54, 4.29, 6.94], [8.69, 6.18, 6.23], [9.34, 3.82, 1.88], [0.39, 2.91, 6.67], [9.65, 9.93, 5.42], [10.35, 8.1, 0.37], [4.08, 10.52, 10.58], [0.83, 9.78, 3.83], [6.14, 2.51, 5.23], [1.27, 9.42, 6.15], [8.48, 9.55, 0.83], [2.22, 0.17, 8.99], [4.09, 3.67, 0.52], [10.17, 6.57, 8.62], [4.54, 1.63, 1.52], [5.05, 7.45, 7.67], [7.47, 4.49, 4.74], [3.55, 8.67, 8.98], [8.27, 10.24, 7.34], [3.97, 6.68, 5.38], [8.35, 7.28, 10.19], [8.74, 3.76, 6.71], [0.89, 2.15, 9.03], [6.84, 3.05, 0.83], [10.44, 0.38, 10.15], [5.36, 3.53, 2.89], [7.15, 0.2, 5.19], [6.58, 0.51, 1.12], [4.37, 5.29, 7.3], [10.06, 4.21, 8.67], [2.97, 10.55, 4.82], [3.56, 9.18, 6.68], [10.51, 5.47, 0.11], [9.8, 8.22, 7.0], [7.43, 4.91, 2.48], [9.61, 3.12, 4.36], [10.48, 7.66, 4.85], [6.34, 6.53, 5.96], [2.47, 8.18, 4.51], [7.95, 0.92, 9.83], [4.46, 2.88, 7.22], [5.24, 9.54, 1.94], [6.03, 9.48, 7.0], [7.73, 3.31, 9.06], [0.07, 0.32, 7.39], [1.98, 1.17, 0.51], [7.95, 6.9, 3.94], [8.87, 1.17, 1.36], [2.63, 4.41, 6.05], [5.35, 0.73, 3.57], [2.68, 2.96, 2.16], [0.69, 1.19, 5.01], [1.11, 3.45, 0.35], [4.16, 7.55, 2.94], [7.83, 5.11, 0.15], [4.94, 4.45, 5.19], [3.79, 6.15, 9.43], [1.51, 6.02, 4.61], [0.14, 10.09, 1.66], [5.64, 1.77, 9.82], [5.31, 5.51, 1.2], [0.78, 4.84, 2.4], [9.32, 1.86, 8.19], [3.36, 2.25, 9.46], [1.26, 3.6, 4.37], [7.85, 5.61, 8.43], [7.59, 7.83, 7.86], [1.63, 6.96, 10.03]], "Nb": [[2.12, 6.91, 7.13], [5.3, 8.88, 4.57], [5.53, 4.33, 9.3], [3.34, 5.21, 3.17], [2.09, 4.4, 8.61], [7.54, 2.12, 3.2], [0.48, 1.96, 2.48], [6.33, 9.47, 9.66], [2.45, 1.44, 6.92], [3.5, 2.38, 4.41], [1.29, 7.48, 2.28], [0.87, 8.87, 8.69], [3.92, 7.84, 0.66], [6.85, 7.59, 1.67], [2.94, 10.27, 2.43], [6.72, 1.59, 7.51]]}}, "density": {"method": "The volume that VASP's r²SCAN gave after the learned potential's quench.", "known_error": "Against 31 measured amorphous metals it was 3% high on average, and its root-mean-square error in a change was 9%.", "g_per_cm3": 8.91}}